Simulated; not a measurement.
{"formula": "Ga2Te5", "space_group": "Cmc2_1", "property": "refractive index and optical absorption", "method": {"name": "r²SCAN+rVV10 by independent particles, moved to HSE06's gap, without excitons, local fields, phonons or spin–orbit coupling", "program": "dft", "known_error": "In our tests on 54 crystals with direct gaps over 1.2 eV, it missed the refractive index measured below the gap by 3% on average, while Abbe numbers were about a quarter too high, and absorption near the edge was often only half the measured."}, "notes": ["Local fields would lower the index and the absorption most for light polarised perpendicular to its layers. In our tests on four layered semiconductors, that index less the one within the layers was 0.2 to 0.6 too high, so a large birefringence may be half the real one, and a small one many times too small or of the wrong sign. If p, d or f levels of Te form a band edge, spin–orbit coupling mixes them, which can shrink the spread between polarisations.", "The onsets share the error of HSE06's gap. In our tests on 150 semiconductors to which it gave 1 to 4 eV, HSE06 missed the measured gap by 0.3 eV on average, and was up to about 1 eV too narrow in ionic ones.", "Coordinates of k are in the reciprocal axes of the conventional cell.", "The remaining notes are on the crystal's structure and ground state.", "Without spin–orbit coupling, a narrow gap in r²SCAN+rVV10 of a compound of Sb, Te, Hg or Tl can be too wide as well as too narrow."], "caution": "Some of these results are doubtful; see the notes after them.", "values": {"refractive_index_at_long_wavelengths": 3.68, "electronic_permittivity": 13.5, "refractive_index_at_589_nm": 4.53, "refractive_index_at_589_nm_by_polarisation": {"along a": 5.03, "along b": 3.63, "along c": 4.91}, "birefringence_at_long_wavelengths": 0.858, "birefringence_at_589_nm": 1.405, "abbe_number": null, "onset_of_direct_absorption_at_1_per_μm_eV": 1.35, "onset_above_band_gap_eV": 0.12, "onset_of_direct_absorption_at_10_per_μm_eV": 1.67, "direct_absorption_at_589_nm_per_μm": 23, "efficiency_of_an_ideal_solar_cell_0.5_μm_thick_by_direct_absorption_percent": 29.5}, "structure": {"cell": {"a": 4.163, "b": 16.073, "c": 13.551}, "sites": [["Ga", "4a", 0, 0.0042, 0], ["Ga", "4a", 0, 0.3868, 0.343], ["Te", "4a", 0, 0.014, 0.802], ["Te", "4a", 0, 0.1442, 0.5707], ["Te", "4a", 0, 0.239, 0.2692], ["Te", "4a", 0, 0.3083, 0.9193], ["Te", "4a", 0, 0.3969, 0.5416]], "relaxed_in": "r²SCAN+rVV10", "starting_structure": "a guess, made by putting other elements into another crystal's structure, and relaxing or resizing it with learned potentials"}, "ground_state": {"method": "r²SCAN+rVV10", "program": "dft", "energy_above_hull_meV_per_atom": 8, "magnetic_order": "none"}, "notes_on_the_results": {"notes": ["Every transition is moved up by 0.33 eV, which makes the least direct gap 1.34 eV, as in HSE06. The band gap in HSE06 is 1.24 eV, and without phonons nothing is absorbed between the two.", "The transition across r²SCAN+rVV10's least direct gap, at the zone-boundary point k = (0, 1, 0), is allowed: its Kane energy 2|p|²/m is 1.03 eV, as a mean over polarisations (0.00 along a, 2.4 along b and 0.64 along c). Several states lie at each end, and the Kane energy is summed over those at one end.", "Some polarisation reaches 1 per μm at 1.34 eV, and at 1.53 eV all of them do, a spread of 0.18 eV. By axis, it is first reached at 1.53 eV along a, 1.34 eV along b and 1.37 eV along c.", "Up to 8 eV, the mean ε₂, smoothed, has a peak of 18 at 2.8 eV.", "Light of 589 nm lies above the direct gap, so the index there is the real part of a complex one, which we haven't tested and which can change fast with the wavelength. The mean index doesn't rise from 656 nm to 486, where it is 4.61 and 4.17, so it has no Abbe number.", "Sunlight (AM1.5G) offers 38.1 mA/cm² above the band gap of 1.24 eV, of which a film 500 nm thick on a mirror, with no reflection at its front, absorbs 34.0 by direct transitions. With only the radiative loss of a perfect absorber with that gap, a film's efficiency would be 29.5%.", "Spin–orbit coupling, which is left out, narrows the least direct gap by 0.19 eV, and may move the onsets by as much.", "The remaining notes are on the crystal's structure and ground state.", "The crystal lies 8 meV per atom above another structure of this formula, one from the Materials Project in space group I4/m."]}, "run_times": {"this_property": ["HSE06 single point with band energies (14 atoms, 40 k-points, bands at 6 k-points): 59 s on 32 vCPUs (AMD EPYC).", "r²SCAN+rVV10 single point with independent-particle optics, 2 runs (14 atoms, 48 k-points): 64 s (1 k-point for the optics, 23 empty bands) and 14 min (79 empty bands) on 4 vCPUs (AMD EPYC).", "Together these used 90 vCPU-minutes."]}}